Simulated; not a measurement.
{"formula": "PdRuF6", "space_group": "P-31c", "property": "magnetic ground state among collinear orders", "method": {"name": "r²SCAN", "program": "dft", "known_error": "On insulators without a U in our tests, it told rightly whether a magnet has a net moment or is an antiferromagnet in 124 of 135, missed measured ordered moments by 0.4 μB on average, and gave an order to 9 of 22 that really have none. Its competing phases and elements may have used one too. Put on one zero, their energies agreed within 0.13 meV per atom in nine of ten, but about one magnetic run in fifty ended in another state."}, "notes": ["The moments are spins alone, and a site's is that within a sphere whose radius is about 0.4 of its atom's shortest bond. That holds only a third to three quarters of a 4d or 5d ion's spin."], "caution": "Some of these results are doubtful; see the notes after them.", "values": {"magnetic_order": "antiferromagnetic", "kind_of_order_is_decided_in_this_method": false, "net_moment_μB_per_formula_unit": 0.0, "site_moments_μB": {"Pd": [1.34, -1.34], "Ru": [1.21, -1.21], "F": [0.11, -0.11, 0.04, -0.04]}, "list_of_orders_from_another_structure_or_filling": [{"order": "the ground state's order (spins opposed in 1/3 of the Pd–Ru pairs at 3.77 Å, none of the Ru–Ru pairs at 4.80 Å and 2/3 of the Pd–Pd pairs at 5.03 Å)", "energy_meV_per_magnetic_atom": -39}, {"order": "spins opposed in 2/3 of the Pd–Ru pairs at 3.77 Å, none of the Ru–Ru pairs at 4.80 Å and 2/3 of the Pd–Pd pairs at 5.03 Å", "energy_meV_per_magnetic_atom": -38}, {"order": "spins opposed in half of the Pd–Ru pairs at 3.77 Å, all of the Ru–Ru pairs at 4.80 Å and 2/3 of the Pd–Pd pairs at 5.03 Å", "energy_meV_per_magnetic_atom": -8.7}, {"order": "parallel spins", "energy_meV_per_magnetic_atom": 0}, {"order": "Pd opposed to Ru (spins opposed in all of the Pd–Ru pairs at 3.77 Å, none of the Ru–Ru pairs at 4.80 Å and none of the Pd–Pd pairs at 5.03 Å)", "energy_meV_per_magnetic_atom": 39}]}, "structure": {"cell": {"a": 4.995, "c": 9.596}, "sites": [["Pd", "2c", "1/3", "2/3", 0.25], ["Ru", "2b", 0, 0, 0], ["F", "12i", 0.0125, 0.317, 0.6182]], "relaxed_in": "r²SCAN", "starting_structure": "a calculated one from the Alexandria database"}, "ground_state": {"method": "r²SCAN", "program": "dft", "energy_above_hull_meV_per_atom": 7}, "notes_on_the_results": {"notes": ["By their coarse meshes of k-points, the list's energies can be several meV off.", "The runs in the list of orders had another structure, spin state or filling of the orbitals than the ground state, so their energies don't measure the coupling of its spins.", "The crystal lies 7 meV per atom above another structure of this formula, one from Alexandria in space group R-3.", "The magnetic order is undecided, since the states that were compared may fill their orbitals differently. The values are for the one that ends lowest. Spins are opposed in 1/3 of the Pd–Ru pairs at 3.75 Å and in none of the Ru–Ru pairs at 4.80 Å. The spins form (100) layers 1.4 Å apart, three up and three down.", "This is the lowest state found from nine collinear starts. The list's distances and energies, per Pd or Ru atom, are from rougher runs with fewer k-points, on the structure to which parallel spins first relaxed. With the two compared states relaxed and with the full k-points, this state lies 24 meV per Pd or Ru atom below parallel spins. The list leaves out further states, from +25 up. In the list, the states at 0 and +39 are metals.", "This order drops a symmetry axis through the Ru ions, whose partly filled d level can then take a filling of its orbitals that parallel spins may have missed. So its difference from parallel spins may not be a coupling of the spins, and the order is in doubt.", "Parallel spins gain 27 meV per Pd or Ru atom by a distortion that changes the crystal's symmetry, to which an opposed order led, and the comparison allows for that.", "In its magnetic order, a distortion strains the crystal by up to 0.4% and shifts atoms by up to 0.05 Å, which is averaged out in the structure that is given. Before that averaging, Pd has 6 F (2 at 2.16, 2 at 2.17 and 2 at 2.20 Å); Ru has 6 F (2 at 1.90, 2 at 1.93 and 2 at 1.94 Å).", "Without a U, the gap in r²SCAN of a compound with moments on an open d shell can be several times too narrow.", "The ground state leaves out spin–orbit coupling, which is strong on Ru, and can change or remove the moments, and with them the order and any gap."]}}